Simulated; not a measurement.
{"subject": "Segregation of Co to the coincidence interface of Ir(111) with two sheets of graphene", "series": ["Guests at the coincidence interface of Ir(111) with two sheets of graphene, in which the guest changes", "Co at the interfaces of Ir (fcc), in which the other material or the faces that meet changes"], "method": "Plane-wave PAW r²SCAN+rVV10, at a cutoff of 570 eV, with no spin–orbit coupling, zero-point energy or entropy. The periodic cell has 142 sites and one guest for every 0.83 nm² of the interface, 9.8 Å from its images. Its size is fixed, and its second interface, whose atoms are held, is 14.4 Å away across the Ir. The learned potential PET-OMAT proposed forms at the interface from 25 starts. r²SCAN+rVV10 relaxed 6 of those forms, mostly the likeliest to be lowest. The perfect crystal, in a cell of 108 sites, was searched likewise. The starts had the guest both on sites and in holes, and an atom that it replaces goes to the perfect crystal. A guest beside a vacancy wasn't tried, and a large one may lie lower there. Nor was it tried on the sites of the C or inside that, where it may lie lower. Relaxations ran to 0.015 eV/Å, looser than the program's default, on 6 k-points with a Gaussian smearing of 0.25 eV. Each energy is a single point on 36 k-points, at a smearing of 0.15 eV, with a search for lower electronic states, extrapolated to no smearing. In those the program solves a few k-points and interpolates to the rest, which isn't its default, and the search's trials take a coarser mesh. The other cells' meshes are about as dense. The other methods are such single points on r²SCAN+rVV10's lowest structures, scaled to their own volume of Ir: rev-vdW-DF2 (390 eV, lengths × 1.0068) and RPBE+D4 (390 eV, lengths × 0.9969). Neighbours are an element's atoms up to 1.25 times as far as its nearest. A segregation energy is a form's energy less that of the guest's lowest form in the perfect crystal, so a negative one means that the interface binds it. Whether the guest would dissolve or precipitate isn't tested.", "known_errors": "In our tests on 6 cases at interfaces, twice the area moved the lowest segregation energy by 0.04 eV on average (8% of the mean size, and at most 0.11 eV), and the change in the work of separation by 0.07 eV on average (8% of the mean size, and at most 0.18 eV). Harder searches on other potentials found a form over 0.05 eV lower, in the bulk or at the interface, in none of 20 random cases, and on the faces in 4 of 20. None of those tests had a compound wire or SiO2. ", "lab_check": "Too few measurements could be compared to pass or fail our segregation energies at interfaces. Against the only one, a loosely measured enthalpy at Al's interface with Al₂O₃, r²SCAN bound the guest too weakly, by 57% of the measured size.", "clean_interface": {"method": "r²SCAN+rVV10", "surface_cells_of_wire_and_partner": [13, 16], "angle_between_their_shortest_lattice_vectors_deg": 13.9, "wire_strain_percent": 0, "partner_principal_strains_percent": [-0.5, -0.5], "wire_thickness_A": 14.4, "partner_thickness_A": 6.8, "wire_atoms_in_a_full_layer": 13, "wire_atoms_added_at_the_interface": 0, "wires_outer_layers": [{"atoms": 13, "spacing_from_the_partners_first_layer_A": 3.46}], "pairs_across_the_interface": {"Ir-C": {"shortest_A": 3.44}}, "work_of_separation_J_m2": 0.58, "work_of_parting_one_layer_within_the_wire_J_m2": 6.01, "found_by": "learned potentials' searches over translations and the number of the wire's atoms, with the lowest forms relaxed in r²SCAN+rVV10. The orientation and termination were chosen, and the interface was kept sharp."}, "in_the_perfect_crystal": [{"form": "in place of Ir", "r²SCAN+rVV10": {"site_without_the_guest": {"neighbours": "12 Ir at a mean 2.71 Å", "Voronoi_volume_A3": 14.1}, "guest_to_neighbours_A": {"Ir": [2.69, 2.69, 2.69, 2.69, 2.69, 2.69, 2.69, 2.69, 2.69, 2.69, 2.69, 2.69]}, "guest_Voronoi_volume_A3": 13.8, "largest_move_of_the_host_A": 0.02, "guest_Bader_charge_e": 0.61, "guest_Hirshfeld_moment_muB": 1.97}, "rev-vdW-DF2": {"guest_Hirshfeld_moment_muB": 1.29}, "RPBE+D4": {"guest_Hirshfeld_moment_muB": 1.27}}], "at_the_interface": [{"form": "in place of Ir, 3.9 Å from the plane", "such_places_per_nm2": 3.63, "r²SCAN+rVV10": {"site_without_the_guest": {"neighbours": "12 Ir at a mean 2.70 Å", "Voronoi_volume_A3": 13.9}, "guest_to_neighbours_A": {"Ir": [2.63, 2.63, 2.63, 2.69, 2.69, 2.69, 2.69, 2.69, 2.69, 2.69, 2.69, 2.69]}, "guest_Voronoi_volume_A3": 13.6, "largest_move_of_the_host_A": 0.05, "guest_Bader_charge_e": 0.65, "guest_Hirshfeld_moment_muB": 2.01, "segregation_energy_eV": -0.34}, "rev-vdW-DF2": {"guest_Hirshfeld_moment_muB": 1.55}, "RPBE+D4": {"guest_Hirshfeld_moment_muB": 1.55}}, {"form": "in place of Ir, 3.9 Å from the plane", "such_places_per_nm2": 3.63, "r²SCAN+rVV10": {"site_without_the_guest": {"neighbours": "12 Ir at a mean 2.70 Å", "Voronoi_volume_A3": 13.9}, "guest_to_neighbours_A": {"Ir": [2.63, 2.63, 2.63, 2.69, 2.69, 2.69, 2.69, 2.69, 2.69, 2.69, 2.69, 2.69]}, "guest_Voronoi_volume_A3": 13.6, "largest_move_of_the_host_A": 0.05, "guest_Bader_charge_e": 0.65, "guest_Hirshfeld_moment_muB": 2.01, "segregation_energy_eV": -0.33}}, {"form": "in place of Ir, 3.9 Å from the plane (the tightest site)", "such_places_per_nm2": 3.63, "r²SCAN+rVV10": {"site_without_the_guest": {"neighbours": "12 Ir at a mean 2.70 Å", "Voronoi_volume_A3": 13.9}, "guest_to_neighbours_A": {"Ir": [2.63, 2.63, 2.64, 2.69, 2.69, 2.69, 2.69, 2.69, 2.69, 2.69, 2.69, 2.69]}, "guest_Voronoi_volume_A3": 13.6, "largest_move_of_the_host_A": 0.06, "guest_Bader_charge_e": 0.65, "guest_Hirshfeld_moment_muB": 2.02, "segregation_energy_eV": -0.33}}, {"form": "in place of Ir, 3.9 Å from the plane", "such_places_per_nm2": 1.21, "r²SCAN+rVV10": {"site_without_the_guest": {"neighbours": "12 Ir at a mean 2.70 Å", "Voronoi_volume_A3": 13.9}, "guest_to_neighbours_A": {"Ir": [2.63, 2.64, 2.64, 2.69, 2.69, 2.69, 2.69, 2.69, 2.69, 2.69, 2.69, 2.69]}, "guest_Voronoi_volume_A3": 13.6, "largest_move_of_the_host_A": 0.05, "guest_Bader_charge_e": 0.65, "guest_Hirshfeld_moment_muB": 2.01, "segregation_energy_eV": -0.33}}, {"form": "in place of Ir, 3.9 Å from the plane", "such_places_per_nm2": 3.63, "r²SCAN+rVV10": {"site_without_the_guest": {"neighbours": "12 Ir at a mean 2.70 Å", "Voronoi_volume_A3": 13.9}, "guest_to_neighbours_A": {"Ir": [2.63, 2.63, 2.64, 2.69, 2.69, 2.69, 2.69, 2.69, 2.69, 2.69, 2.69, 2.69]}, "guest_Voronoi_volume_A3": 13.6, "largest_move_of_the_host_A": 0.11, "guest_Bader_charge_e": 0.65, "guest_Hirshfeld_moment_muB": 2.01, "segregation_energy_eV": -0.33}}, {"form": "in place of Ir, 1.7 Å from the plane (the roomiest site)", "such_places_per_nm2": 3.63, "r²SCAN+rVV10": {"site_without_the_guest": {"neighbours": "9 Ir at a mean 2.70 Å and 9 C at a mean 3.96 Å", "Voronoi_volume_A3": 17.5}, "guest_to_neighbours_A": {"Ir": [2.64, 2.64, 2.64, 2.71, 2.71, 2.71, 2.71, 2.71, 2.72], "C": [3.63, 3.69, 3.72, 3.83, 3.86, 3.92, 4.25, 4.33, 4.41]}, "guest_Voronoi_volume_A3": 17.3, "largest_move_of_the_host_A": 0.03, "guest_Bader_charge_e": 0.56, "guest_Hirshfeld_moment_muB": 2.08, "segregation_energy_eV": -0.01}}], "lowest_form": {"segregation_energy_eV": {"r²SCAN+rVV10": -0.34, "rev-vdW-DF2": -0.21, "RPBE+D4": -0.23}, "agreement": "The methods agree on the sign. In r²SCAN+rVV10, rev-vdW-DF2 and RPBE+D4 the interface binds the guest. They span 0.13 eV, or 38% of the largest."}, "cohesion": {"method": "The cell is parted between its two materials by 13 Å of vacuum, with a dipole correction, and relaxed. The change in the work of separation is the guest's energy on the faces less that in its lowest form at the interface (Rice and Wang's measure), so a positive one strengthens it and a negative one embrittles it. This is ideal brittle parting, with no plasticity, and it matters only as far as the guest gathers there. r²SCAN+rVV10 relaxed 3 of the potential's forms on the faces. The two materials stay joined at the cell's second interface.", "lab_check": "This sort missed its lab check, of the sign of a guest's effect on adhesion. With the guest in the lowest form that counted on either face, r²SCAN (in some cases r²SCAN+rVV10) had the right sign in 12 of 13 cases where it lowers a measured adhesion, and in 6 of 11 where it raises one (3 of 11 before we found values on oxides' faces unsound, and stopped counting them). With the guest kept on the wire's face those were 9 of 13 and 9 of 11. Most of the measurements are loose, and a bare face can be far more reactive than a real one.", "with_the_guest_on_the_face_of_the_wire": {"form": "in place of Ir, 2.2 Å beneath the outermost plane of the face of Ir", "r²SCAN+rVV10": {"site_without_the_guest": {"neighbours": "12 Ir at a mean 2.70 Å", "Voronoi_volume_A3": 13.9}, "guest_to_neighbours_A": {"Ir": [2.63, 2.63, 2.63, 2.69, 2.69, 2.69, 2.69, 2.69, 2.69, 2.69, 2.69, 2.69]}, "guest_Voronoi_volume_A3": 13.6, "largest_move_of_the_host_A": 0.13, "guest_Bader_charge_e": 0.65, "guest_Hirshfeld_moment_muB": 2.01, "change_in_work_function_eV": -0.03, "segregation_energy_eV": -0.33}, "rev-vdW-DF2": {"guest_Hirshfeld_moment_muB": 1.55}, "RPBE+D4": {"guest_Hirshfeld_moment_muB": 1.54}, "change_in_work_of_separation_eV_per_guest": {"r²SCAN+rVV10": 0.0, "rev-vdW-DF2": 0.0, "RPBE+D4": -0.02}, "at_this_coverage": {"r²SCAN+rVV10": {"J_m2": 0.0, "percent_of_the_clean_work": 0.0}}, "agreement": "In r²SCAN+rVV10, rev-vdW-DF2 and RPBE+D4 the value is within 0.05 eV of zero."}, "with_the_guest_on_the_face_of_the_other_material": {"form": "added, 1.7 Å beyond the outermost plane of the face of C", "r²SCAN+rVV10": {"guest_to_neighbours_A": {"C": [2.24, 2.24, 2.24, 2.25, 2.25, 2.25]}, "largest_move_of_the_host_A": 0.11, "guest_Bader_charge_e": 0.41, "guest_Hirshfeld_moment_muB": 2.55, "change_in_work_function_eV": -0.29, "segregation_energy_eV": 3.85}, "rev-vdW-DF2": {"guest_Hirshfeld_moment_muB": 1.94}, "RPBE+D4": {"guest_Hirshfeld_moment_muB": 2.13}, "change_in_work_of_separation_eV_per_guest": {"r²SCAN+rVV10": 4.19, "rev-vdW-DF2": 4.22, "RPBE+D4": 4.65}, "at_this_coverage": {"r²SCAN+rVV10": {"J_m2": 0.81, "percent_of_the_clean_work": 139.9}}, "agreement": "The methods agree on the sign. In r²SCAN+rVV10, rev-vdW-DF2 and RPBE+D4 it raises the work of this parting, which isn't the easiest. They span 0.46 eV, or 10% of the largest."}}, "structure": {"about": "The lowest form at the interface, relaxed in r²SCAN+rVV10, in Å, from the guest outwards. The interface is normal to z.", "cell": [[9.488, 2.348, 0.0], [-6.777, 7.043, 0.0], [0.0, 0.0, 21.22]], "atoms": "Co 0.00 0.00 0.00; Ir 1.33 -0.77 2.14; Ir 0.01 1.54 2.14; Ir -1.33 -0.76 2.14; Ir 0.00 -1.56 -2.19; Ir 1.35 0.78 -2.19; Ir -1.35 0.78 -2.19; Ir -1.35 -2.33 0.00; Ir -2.69 0.01 0.00; Ir 2.69 -0.01 0.00; Ir -1.34 2.34 0.00; Ir 1.36 2.33 0.00; Ir 1.34 -2.34 0.00; Ir -0.01 -3.12 2.16; Ir 2.71 1.56 2.16; Ir -2.70 1.57 2.16; Ir -2.70 -1.56 -2.19; Ir 2.70 -1.56 -2.19; Ir 0.00 3.12 -2.19; Ir 2.71 -3.13 2.17; Ir -4.07 -0.78 2.17; Ir 1.36 3.91 2.16; Ir 4.07 -0.78 2.17; Ir -2.71 -3.13 2.17; Ir -1.36 3.92 2.17; Ir -1.36 -3.91 -2.20; Ir 1.35 -0.78 -4.42; Ir -1.35 -0.78 -4.42; Ir -4.07 0.78 -2.20; Ir 1.36 -3.91 -2.20; Ir 0.00 1.56 -4.42; Ir -2.71 3.13 -2.20; Ir 4.07 0.78 -2.20; Ir 2.71 3.13 -2.20; Ir 4.06 -2.35 0.00; Ir -4.06 2.35 -0.01; Ir 0.00 -3.13 -4.42; Ir 2.71 1.57 -4.42; Ir -2.71 1.57 -4.42; Ir -5.42 0.00 0.00; Ir 5.43 0.00 0.00; C 0.37 -0.19 5.65; C -0.99 0.20 5.64; C 1.38 0.78 5.66; C 0.71 -1.56 5.64; C -1.33 1.57 5.63; C -2.01 -0.78 5.62; Ir -5.42 1.57 2.16; Ir 5.42 -1.56 -2.20; Ir -4.06 -0.78 -4.42; Ir 2.71 -3.13 -4.42; Ir -2.71 -3.13 -4.42; Ir 4.07 -0.78 -4.42; Ir 1.35 3.91 -4.42; Ir -1.35 3.91 -4.42; C 1.04 2.15 5.65; C -0.31 -2.54 5.62; C -0.31 2.54 5.64; C -1.67 -2.15 5.62; C 2.74 0.39 5.65; C 2.06 -1.95 5.63; C 3.08 -0.97 5.63; C -2.68 1.96 5.61; C -3.36 -0.39 5.61; Ir 0.00 0.00 -6.62; C 2.06 3.13 5.64; C -3.70 0.98 5.61; C 0.03 -3.91 5.61; C -0.65 3.91 5.62; C 3.75 1.37 5.64; C 2.40 -3.32 5.61; C -2.68 -3.13 5.61; Ir 1.36 -2.34 -6.63; Ir 2.71 0.00 -6.62; Ir -1.36 -2.34 -6.63; Ir -1.35 2.35 -6.63; Ir -2.71 0.00 -6.63; Ir 1.35 2.35 -6.63; Ir -5.42 1.57 -4.42; Ir -6.78 2.35 0.00; Ir 6.78 -2.35 0.00; C -3.02 3.33 5.61; C -4.38 -1.37 5.62; C 4.43 -1.37 5.62; C -5.06 1.37 5.61; C 5.45 -0.39 5.62; C 4.77 -2.74 5.61; Ir -4.06 2.35 -6.62; Ir 4.07 -2.34 -6.62; C -5.40 2.74 5.61; C -6.07 0.39 5.63; Ir -5.43 0.00 -6.62; Ir 5.42 0.00 -6.62; Ir -1.36 0.78 -8.79; Ir 0.00 -1.56 -8.79; Ir 1.36 0.78 -8.80; C -1.02 0.20 8.97; C 0.00 1.18 8.98; C -0.68 -1.17 8.98; C 1.36 0.78 8.99; C 0.68 -1.56 8.97; C 1.70 -0.59 8.98; C -2.37 0.59 8.95; C -0.34 2.54 8.97; Ir 0.00 3.13 -8.79; Ir 2.72 -1.56 -8.79; Ir -2.71 -1.56 -8.79; C 7.14 -2.15 5.62; C -1.69 -2.15 8.97; C 2.37 1.76 8.98; C 1.02 -2.93 8.95; C 3.05 -0.98 8.97; C -2.71 1.96 8.94; C -1.69 2.94 8.95; C -3.39 -0.39 8.95; C -3.05 -1.76 8.97; C 0.68 3.52 8.98; Ir -2.71 3.13 -8.79; Ir 1.36 -3.91 -8.79; Ir -4.07 0.78 -8.79; C 2.04 3.13 8.97; Ir -1.35 -3.91 -8.79; Ir 4.07 0.78 -8.79; Ir 2.71 3.13 -8.79; C -1.35 -3.52 8.97; Ir -6.78 2.35 -6.62; Ir 6.78 -2.35 -6.62; C 0.00 -3.91 8.95; C 3.73 1.37 8.97; C 2.37 -3.33 8.94; C -7.77 2.15 5.62; C 3.39 -2.35 8.95; C 4.07 0.00 8.98; C -4.07 2.35 8.93; C -4.74 0.00 8.95; C -5.08 1.37 8.94; Ir 5.42 -1.57 -8.79; C 5.42 -0.39 8.97; C 4.74 -2.74 8.95; C 5.76 -1.76 8.97; C -6.44 1.76 8.95; C 7.12 -2.15 8.97"}, "run_times": ["r²SCAN+rVV10 stresses of the perfect crystal, for its lattice, in the DFT code (1 atoms): 8 s on 16 vCPUs (AMD EPYC).", "relaxations with the learned potential PET-OMAT, which propose the guest's sites, 3 runs (108 to 142 atoms): 42 to 150 s each on 16 vCPUs (AMD EPYC, Intel Xeon).", "r²SCAN+rVV10 relaxation, 3 runs (108 to 142 atoms): 337 to 1,244 s each on 8 vCPUs (AMD EPYC, Intel Xeon).", "r²SCAN+rVV10 relaxation, 10 runs (108 to 142 atoms): 237 to 2,093 s each on 16 vCPUs (AMD EPYC, Intel Xeon, Intel Xeon 6975P-C).", "r²SCAN+rVV10 single point, with a search for lower electronic states, in the DFT code, 3 runs (108 to 142 atoms): 339 to 1,037 s each on 16 vCPUs (AMD EPYC, Intel Xeon).", "rev-vdW-DF2 stresses of the perfect crystal, for its lattice, in the DFT code (1 atoms): 9 s on 16 vCPUs (AMD EPYC).", "rev-vdW-DF2 single point, with a search for lower electronic states, in the DFT code, 2 runs (108 to 142 atoms): 230 to 250 s each on 16 vCPUs (AMD EPYC, Intel Xeon).", "rev-vdW-DF2 single point, with a search for lower electronic states, in the DFT code, 3 runs (108 to 142 atoms): 17 to 24 s each on one H200.", "RPBE+D4 stresses of the perfect crystal, for its lattice, in the DFT code (1 atoms): 8 s on 16 vCPUs (AMD EPYC).", "RPBE+D4 single point, with a search for lower electronic states, in the DFT code, 2 runs (108 to 142 atoms): 228 to 387 s each on 16 vCPUs (AMD EPYC, AMD EPYC 9755).", "RPBE+D4 single point, with a search for lower electronic states, in the DFT code, 3 runs (108 to 142 atoms): 20 to 22 s each on one H200.", "r²SCAN+rVV10 single point, with a search for lower electronic states, in the DFT code, 8 runs (142 to 143 atoms): 29 to 167 s each on one H100.", "r²SCAN+rVV10 relaxation (142 atoms): 42 s on one H200.", "r²SCAN+rVV10 relaxation, in which at least one calculation stopped for want of memory: 1,477 s on 16 vCPUs (AMD EPYC).", "r²SCAN+rVV10 relaxation, 2 runs (142 to 143 atoms): 49 to 56 s each on one H100.", "r²SCAN+rVV10 single point, with a search for lower electronic states, in the DFT code (142 atoms): 64 s on one H200.", "rev-vdW-DF2 single point, with a search for lower electronic states, in the DFT code, 2 runs (142 to 143 atoms): 31 s each on one H100.", "RPBE+D4 single point, with a search for lower electronic states, in the DFT code, 2 runs (142 to 143 atoms): 31 to 35 s each on one H100."]}